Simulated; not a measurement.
{"step": "COH* → OH* + C*", "face": "tetragonal WSi₂(112)", "about": "Part of a network of reactions for the thermal atomic layer deposition of WSi2 on itself. The slab was cut from the crystal at rev-vdW-DF2's lattice (a = 3.226, c = 7.858 Å), and is 8.4 Å thick, with its lowest 57% of atoms held and Si outermost. In rev-vdW-DF2 it had the lowest surface energy of 19 endings of 9 low-index faces that aren't polar, each in its smallest cell, at chemical potentials midway between those of the film's equilibria with its two neighbouring solids. In rev-vdW-DF2's tests of this slab with Cl, CO and an adatom, a finer k-mesh than the energies' moved an energy of adsorption by up to 0.005 eV (0.3%), a wider cell (where the site was the same) by 0.04 eV (2.4%), and more held layers by 0.09 eV (5.5%), where the percentages are of those energies' mean size. Its outer atoms shift off their symmetric places, in patterns that lie within 0.02 eV a cell of one another. The film is taken to be this form of the crystal, though it may grow in another, or be amorphous.", "method": "Plane-wave PAW DFT in our DFT code. rev-vdW-DF2 made the structures and vibrations, from starts that learned potentials proposed, and r²SCAN+rVV10, optB88-vdW and RPBE are single points on those structures. optB88-vdW is close kin to rev-vdW-DF2, so their agreement shows little, and RPBE has no dispersion, so it binds large fragments too weakly. A star marks what is adsorbed. Each fragment is alone in its cell on a clean face, where a film that grows is crowded and rough. Energies are electronic, with no zero-point energy unless they say so. The slab is W24Si60, with its lowest 48 atoms held, in a cell of 1.24 nm² by 25 Å, with a dipole correction. Its k-mesh is 2×2 shifted for structures and 3×3 for energies, which are extrapolated from a Gaussian smearing of 0.2 eV. Each energy had a search for lower electronic states. rev-vdW-DF2's also tested for a magnet, and the other methods have spin only where it found one. Wavenumbers are with the slab held still, so by the reduced mass the stretch of a bond to one of its atoms is too low, by up to about half where that atom is much the lighter. Reactants and products are each at their lowest found, and apart, from runs that aren't among those timed here. Atoms count as bonded within 1.22 times the sum of their covalent radii plus 0.1 Å, and hollows of different stacking aren't told apart.", "search": "The learned potential PET-MAD began 18 scans and 40 guesses with the bonds half made, and refined the lowest, which it also tried at 24 other places. Another learned potential climbed from 32 copies of the lowest tops. DFT tried 4 of the lowest paths, and a lower one may exist. Moves between sites and conformers are taken to be faster than the step. One calculator jumped between all these structures, which is the likely cause of any warning on its trajectory's energy.", "known_errors": ["Against 15 barriers of small molecules on Ru, Rh, Ir and NiAl, derived from measurements (three are those of functionals that match molecular beams, one of them RPBE), the mean absolute error was 0.41 eV (46% of the mean size) in rev-vdW-DF2, 0.50 (55%) in r²SCAN+rVV10, 0.35 (39%) in optB88-vdW and 0.16 (18%) in RPBE. On average rev-vdW-DF2 put the 7 from the gas 0.56 eV (77%) too low, the 5 splittings on the surface 0.29 eV (31%) too low and the 3 recombinations 0.28 eV (22%) too high. In rev-vdW-DF2, 29 differences between them of over 0.2 eV (0.87 on average) were 58% off, and 86% had the right sign. So rev-vdW-DF2 missed our pass mark (0.2 eV and 25%, with differences under 50% off and 85% right in sign). RPBE met it. Trends between faces are barely tested. No measured case had a halogen, a precursor or a large ligand, or was on Mo or a silicide.", "A random 162 steps were searched again on PET-MAD alone, about three times as hard and from another seed. In rev-vdW-DF2 its top was over 0.1 eV lower (about 14% of a typical barrier) in 24, and that much higher in 11. Only 10 of the lower ones were converged saddles that lead to the products, and those were at most 0.5 eV lower.", "As a test of the program alone, VASP made r²SCAN+rVV10 single points on the same structures for 1099 steps of smaller fragments without spin. Its barriers differed from our DFT code's by a mean 0.004 eV (0.6% of their mean size), and by at most 0.03."], "outcome": "The top is a saddle that was converged on DFT's forces, with a negative curvature along its mode. DFT relaxations from its two sides gave the structures before and after it. Those could stop at 0.05 eV/Å, so either may be a shelf and no true minimum.", "top_above_the_reactants_eV": {"rev-vdW-DF2": 0.96, "r²SCAN+rVV10": 1.07, "optB88-vdW": 0.9, "RPBE": 1.08, "range": "0.18 eV, 18% of their mean size (0.17 eV without RPBE)"}, "reaction_energy_eV": {"rev-vdW-DF2": -1.12, "r²SCAN+rVV10": -1.24, "optB88-vdW": -1.2, "RPBE": -1.14, "range": "0.12 eV, 10% of their mean size (0.12 eV without RPBE)", "signs": "agree"}, "rates": {"about": "By transition-state theory, at kT/h over the highest in free energy of the top and the two sides, with no tunnelling, diffusion or count of equivalent paths. Where two fragments meet, a constant is per site, and is to be multiplied by both coverages. The adsorbate's atoms vibrate harmonically on a rigid slab, with imaginary modes and those under 50 cm⁻¹ raised to that, which understates the entropy of what is loosely bound.", "°C": [200, 300, 400], "forward": {"rev-vdW-DF2_zero_point_change_to_the_top_eV": -0.04, "rev-vdW-DF2_prefactor_over_the_top_at_300_°C_per_s": "3.0e+12", "log10_rate_constant_per_s": {"rev-vdW-DF2": [2.8, 4.5, 5.7], "r²SCAN+rVV10": [1.5, 3.5, 4.8], "optB88-vdW": [3.3, 4.9, 6.1], "RPBE": [1.4, 3.4, 4.8], "range": [1.9, 1.5, 1.3], "range_without_RPBE": [1.8, 1.4, 1.3]}}, "backward": {"rev-vdW-DF2_zero_point_change_to_the_top_eV": -0.02, "rev-vdW-DF2_prefactor_over_the_top_at_300_°C_per_s": "2.9e+12", "log10_rate_constant_per_s": {"rev-vdW-DF2": [-9.5, -5.7, -3.0], "r²SCAN+rVV10": [-11.9, -7.6, -4.6], "optB88-vdW": [-9.8, -5.9, -3.1], "RPBE": [-11.0, -6.9, -4.0], "range": [2.4, 1.9, 1.6], "range_without_RPBE": [2.4, 1.9, 1.6]}}}, "in_rev-vdW-DF2": {"apart": {"COH*": "C to 2 Si and 1 W", "C*": "C to 2 Si and 1 W", "OH*": "O to 1 Si"}, "along_the_path": {"before": {"eV_against_the_top_on_the_structures_mesh": -0.92, "parting_C1–O2_Å": 1.41, "bonded": "C to 2 Si and 1 W"}, "top": {"eV_against_the_top_on_the_structures_mesh": 0.0, "parting_C1–O2_Å": 1.73, "bonded": "C to 2 Si and 1 W; O to 1 Si"}, "after": {"eV_against_the_top_on_the_structures_mesh": -2.07, "parting_C1–O2_Å": 3.56, "bonded": "C to 2 Si and 1 W; O to 1 Si"}}, "at_the_top": {"bonds_to_the_slab_Å": {"C1–Si(s)": [1.85, 1.92], "C1–W(s)": [2.14], "O2–Si(s)": [1.92]}, "own_bonds_Å": {"C1–O2": 1.73, "O2–H3": 0.98}, "bader_charge_e": -2.0, "bader_charges_e": {"C1": -1.45, "O2": -1.11, "H3": 0.56}, "work_function_eV": {"clean": 4.63, "with_it": 4.32}, "d_band_centre_of_the_bonded_atoms_when_clean_eV": -0.31, "largest_move_of_a_slab_atom_Å": 1.01, "wavenumbers_cm-1": "368i 174 365 437 483 564 684 965 3484", "structure_Å": "C1 0.00 0.00 0.48; O2 -1.00 -0.92 1.55; H3 -1.58 -0.33 2.08; W(s) 0.17 -1.24 -1.27; Si(s) -0.83 1.39 -0.43; Si(s) 1.89 0.20 0.20; Si(s) -1.69 -2.00 0.13"}}, "doubts": ["Some of these results are doubtful; see the notes after them."], "notes_on_the_results": {"doubts": ["C* moves distant atoms of the slab by up to 0.41 Å, so its energy may include a change of the face itself.", "The top moves an atom of the slab by 1.01 Å, so it doesn't simply lie on the face as that was cut."]}, "run_times": ["a search for a fragment's poses with the learned potential PET-MAD (87 atoms): 237 s on 16 vCPUs (AMD EPYC).", "a search for a step's saddles with the learned potential PET-MAD (87 atoms): 929 s on 16 vCPUs (AMD EPYC).", "rev-vdW-DF2 search for a saddle and its ends in our DFT code, with the learned potential PET-MAD choosing the steps, 2 runs (87 atoms): 495 to 929 s each on 16 vCPUs (AMD EPYC).", "rev-vdW-DF2 relaxation of a slab in our DFT code (84 atoms): 26 s on 16 vCPUs (AMD EPYC).", "rev-vdW-DF2 single point on a slab in our DFT code, with a search for lower electronic states, 3 runs (84 to 87 atoms): 16 to 269 s each on 16 vCPUs (AMD EPYC).", "r²SCAN+rVV10 single point on a slab in our DFT code, with a search for lower electronic states, 2 runs (84 to 87 atoms): 82 to 161 s each on 16 vCPUs (AMD EPYC).", "optB88-vdW single point on a slab in our DFT code, with a search for lower electronic states, 2 runs (84 to 87 atoms): 29 to 45 s each on 16 vCPUs (AMD EPYC).", "RPBE single point on a slab in our DFT code, with a search for lower electronic states, 2 runs (84 to 87 atoms): 19 to 31 s each on 16 vCPUs (AMD EPYC).", "searches for saddles and their ends with a learned potential, and not DFT (87 atoms): 24 s on one shared H100.", "rev-vdW-DF2 force constants of an adsorbate by finite differences in our DFT code (87 atoms): 322 s on 16 vCPUs (AMD EPYC)."]}